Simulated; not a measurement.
{"formula": "Fr3RuH7", "space_group": "Fmm2", "property": "refractive index and optical absorption", "method": {"name": "r²SCAN by independent particles, moved to HSE06's gap, without excitons, local fields, phonons or spin–orbit coupling", "program": "dft", "known_error": "In our tests on 54 crystals with direct gaps over 1.2 eV, it missed the refractive index measured below the gap by 3% on average, while Abbe numbers were about a quarter too high, and absorption near the edge was often only half the measured."}, "notes": ["If this gap lies between the filled and the empty d levels of Ru, excitations within that shell can absorb light far below it.", "The onsets share the error of HSE06's gap. In our tests on 13 compounds of Ru, Rh or Os without moments, to which it gave under 2.3 eV, HSE06's gap was always wider than the measured one, by 0.35 eV on average.", "The remaining notes are on the crystal's structure and ground state.", "Nearly all the compounds of Fr from which the hull is built are copies of like elements' compounds, so a missing competing phase is likelier than usual.", "The gap in r²SCAN is typically 20 to 30% too narrow, by our tests."], "values": {"refractive_index_at_long_wavelengths": 1.91, "electronic_permittivity": 3.67, "refractive_index_at_589_nm": 1.97, "refractive_index_at_589_nm_by_polarisation": {"along a": 1.96, "along b": 1.99, "along c": 1.95}, "birefringence_at_long_wavelengths": 0.028, "birefringence_at_589_nm": 0.041, "abbe_number": 23, "onset_of_direct_absorption_at_1_per_μm_eV": 3.82, "onset_above_band_gap_eV": 0.42, "onset_of_direct_absorption_at_10_per_μm_eV": 5.0, "direct_absorption_at_589_nm_per_μm": 0, "efficiency_of_an_ideal_solar_cell_0.5_μm_thick_by_direct_absorption_percent": 0.4}, "structure": {"cell": {"a": 9.211, "b": 9.941, "c": 9.071}, "sites": [["Fr", "4a", 0, 0, 0], ["Fr", "8b", 0.25, 0.25, 0.2421], ["Ru", "4a", 0, 0, 0.4877], ["H", "4a", 0, 0, 0.6728], ["H", "8c", 0, 0.1744, 0.4882], ["H", "8d", 0.1012, 0, 0.3385], ["H", "8d", 0.1741, 0, 0.5382]], "relaxed_in": "r²SCAN", "starting_structure": "a guess, made by putting other elements into another crystal's structure, with its cell estimated from like compounds, by learned potentials and a fit to DFT's volumes"}, "ground_state": {"method": "r²SCAN", "program": "dft", "energy_above_hull_meV_per_atom": 0, "magnetic_order": "none"}, "notes_on_the_results": {"notes": ["Every transition is moved up by 0.99 eV, which makes the least direct gap 3.40 eV, as in HSE06. That is also its band gap.", "The transition across r²SCAN's least direct gap, at Γ, is forbidden or nearly so: its Kane energy 2|p|²/m is under 0.01 eV. The first transition at that point whose mean Kane energy is 1 eV or more lies 1.61 eV higher.", "Direct absorption that is under 1 per μm, but can still matter in a thick piece, begins at the least direct gap of 3.40 eV.", "Some polarisation reaches 1 per μm at 3.74 eV, and at 3.87 eV all of them do, a spread of 0.13 eV. By axis, it is first reached at 3.86 eV along a, 3.74 eV along b and 3.87 eV along c.", "Up to 10 eV, the mean ε₂, smoothed by 0.1 eV, has peaks of 3.1 at 5.2 eV, 5.2 at 6.2 eV, 4.3 at 7.1 eV and 3.3 at 7.9 eV."]}, "run_times": {"this_property": ["HSE06 single point with band energies (11 atoms, 4×4×4 k-mesh, bands at 1 k-point): 21 s on 16 vCPUs (Intel Xeon).", "r²SCAN single point with independent-particle optics, 2 runs (11 atoms, 75 k-points): 34 s (1 k-point for the optics, 23 empty bands) and 5.8 min (46 empty bands, k·p interpolation between the k-points) on 4 vCPUs (Intel Xeon).", "Together these used 31 vCPU-minutes."]}}